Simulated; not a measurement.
{"formula": "Ti3Ni12Zn", "space_group": "P4/mmm", "property": "plasma frequency and Fermi velocity", "method": {"name": "r²SCAN", "program": "The DFT code and BoltzTraP2 26.3.1", "known_error": "In our tests on 28 metals, its plasma frequencies missed the measured ones by 13% in the median and were mostly too high, most of all in the magnets Fe and FeSn, at 1.7 and 2.6 times the measured."}, "notes": ["BoltzTraP2 interpolated the bands from 300 irreducible k-points. The sums over the Fermi surface are at 300 K, without spin–orbit coupling. The plasma frequency is Drude's, unscreened. All electrons are taken to have one mean free path λ, which isn't calculated. Correlations that make electrons heavier are left out.", "These are the figures of the magnetic order that is given, and can change much with that order.", "The remaining notes are on the crystal's structure and ground state.", "r²SCAN can give a metal moments that are too large, or that the real one lacks, and can choose the wrong order."], "caution": "The crystal's structure or ground state is in some doubt; see the notes after the results.", "structure": {"cell": {"a": 3.567, "c": 14.185}, "sites": [["Ti", "1a", 0, 0, 0], ["Ti", "2g", 0, 0, 0.2544], ["Ni", "1c", 0.5, 0.5, 0], ["Ni", "1d", 0.5, 0.5, 0.5], ["Ni", "2h", 0.5, 0.5, 0.2506], ["Ni", "4i", 0, 0.5, 0.1254], ["Ni", "4i", 0, 0.5, 0.3769], ["Zn", "1b", 0, 0, 0.5]], "relaxed_in": "r²SCAN", "starting_structure": "a calculated one from the Alexandria database"}, "values": {"plasma_frequency_eV": 2.31, "rms_fermi_velocity_1e5_m_per_s": 2.69, "resistivity_times_mean_free_path_1e-16_ohm_m2": 30.9, "lowest_plasma_frequency_eV": 1.48, "highest_plasma_frequency_eV": 2.63, "resistivity_times_mean_free_path_along_best_axis_1e-16_ohm_m2": 23.0, "resistivity_times_mean_free_path_along_worst_axis_1e-16_ohm_m2": 98.8, "spin_polarisation_of_current_percent": 2}, "ground_state": {"method": "r²SCAN", "program": "dft", "energy_above_hull_meV_per_atom": 0, "magnetic_order": "ferromagnetic", "kind_of_order_is_decided_in_this_method": false}, "notes_on_the_results": {"notes": ["The plasma frequency is 2.63 eV in the ab plane and 1.48 along c, with a root mean square of 2.31.", "The resistivity times λ is 23.0 × 10⁻¹⁶ Ω m² in the ab plane and 98.8 along c, with a harmonic mean of 30.9.", "The mean plasma frequency is 1.65 eV for the majority spin and 1.62 eV for the minority spin, which add in squares. In these sums the two spins have 0.06 and 0.26 states per eV and atom, with root-mean-square velocities of 4.37 and 2.10 × 10⁵ m/s. With one relaxation time, the current's spin polarisation is 2%, in favour of the majority spin.", "The remaining notes are on the crystal's structure and ground state.", "The magnetic order is undecided, since the lowest states are too close to rank with confidence."]}, "run_times": {"this_property": ["r²SCAN single point with band energies, 7 runs (16 atoms, 1,352 k-points, spin-polarised): from 43 s (bands at 56 k-points) to 1.9 min (bands at 300 k-points) on 16 vCPUs, summing to 8.3 min.", "BoltzTraP2, band interpolation and Boltzmann transport, 3 runs (16 atoms, 26 bands): from 7 s (56 irreducible k-points) to 11 s (300 irreducible k-points) on 4 vCPUs (AMD EPYC), summing to 29 s.", "Together these used 2.3 vCPU-hours."]}}